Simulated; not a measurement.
{"formula": "LaZrIn6", "space_group": "P4/mmm", "property": "orbital make-up of the electronic states", "method": {"name": "r²SCAN, with Löwdin's projections of the states", "program": "our DFT code", "known_error": "In our tests on 61 crystals, our DFT code and VASP agreed within 0.05 eV on a centre and 1 point on a share nine times in ten, but another choice of orbitals often changes a share by 10 to 60% of itself, and typically moves a centre by 0.1 eV, or by 0.3 for an early metal's d and 0.7 for a metal's p."}, "notes": ["Our DFT code projects the states on free atoms' orbitals, made orthogonal by Löwdin's method, and our own script averages over energy, so counts and shares are approximate.", "A shell's centre is the mean energy of the middle 80% of its filled states, over all its element's atoms, and its marks are the means around their 10% and 90% points. Its count includes its share of the bonds, so a formally empty shell has one too.", "Energies are from the Fermi level, and states are counted down to −12 eV, or −17 for La 5d, Zr 4d, In 5s and In 5p. A shell may have gaps between its marks, so its centre is a mean and needn't be a level. Weight in a distant band can pull a mark far out, and the centre too.", "Densities of states are of both spins, and are converged to about 5%, except beside narrow peaks and in dips. Those at the Fermi level are averaged over about 0.1 eV, so beside a steep edge they take in its tail.", "The rest of the states lies in shells that aren't named, such as most elements' outer s, or in no orbital, as between the atoms. Most metals' empty p shells aren't projected on, so their neighbours' counts and shares take in part of that weight.", "The d shell of La is wide enough to take in part of the neighbours' states, so its weight in the filled states and at the Fermi level can be too high.", "The f shell of La is empty in the free atom, so its count is mixed in from other states, and its weight in the filled states and at the Fermi level depends much on the projection.", "These states are calculated without spin–orbit coupling, which would split In 5p."], "structure": {"cell": {"a": 4.639, "c": 9.158}, "sites": [["La", "1a", 0, 0, 0], ["Zr", "1b", 0, 0, 0.5], ["In", "1c", 0.5, 0.5, 0], ["In", "1d", 0.5, 0.5, 0.5], ["In", "4i", 0, 0.5, 0.2633]], "relaxed_in": "r²SCAN", "starting_structure": "a calculated one from the Alexandria database"}, "values": {"filled_shells": {"La 5d": {"electrons_per_atom": 2.5, "centre_eV": -2.35, "lower_mark_eV": -6.0, "upper_mark_eV": -0.6}, "La 4f": {"electrons_per_atom": 0.2, "centre_eV": -1.11, "lower_mark_eV": -3.8, "upper_mark_eV": -0.2}, "Zr 4d": {"electrons_per_atom": 3.2, "centre_eV": -1.99, "lower_mark_eV": -5.3, "upper_mark_eV": -0.4}, "In 5s": {"electrons_per_atom": 1.1, "centre_eV": -5.52, "lower_mark_eV": -8.5, "upper_mark_eV": -1.9}, "In 5p": {"electrons_per_atom": 1.9, "centre_eV": -3.19, "lower_mark_eV": -7.3, "upper_mark_eV": -0.9}}, "states_at_the_fermi_level_per_eV_per_atom": 0.36, "mean_states_per_eV_per_atom_in_ranges_from_the_fermi_level": {"−1.5 to 0 eV": 0.45, "−0.3 to 0 eV": 0.35, "0 to 0.3 eV": 0.47, "0 to 1.5 eV": 0.61}, "shares_at_the_fermi_level_percent": {"In 5p": 40, "Zr 4d": 25, "In 5s": 16, "La 5d": 11, "La 4f": 5, "the rest": 4}, "states_at_the_fermi_level_per_eV_per_atom_of_its_element": {"La 5d": 0.33, "La 4f": 0.13, "Zr 4d": 0.72, "In 5s": 0.079, "In 5p": 0.19}}, "ground_state": {"method": "r²SCAN", "program": "our DFT code", "energy_above_hull_meV_per_atom": 22, "magnetic_order": "none"}, "notes_on_the_results": {"notes": ["Within 1.5 eV of the Fermi level the density of states, per eV and atom and averaged over about 0.1 eV, is highest (0.82) at +1.15 eV. Within 1.5 eV of the Fermi level it is lowest (0.31) at −0.10 eV."]}, "run_times": {"this_property": ["Our DFT code, r²SCAN single point with density of states (8 atoms, 256 k-points, 1,372-point k-mesh for the density of states): 15 s on 16 vCPUs (AMD EPYC)."]}}